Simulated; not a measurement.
{"formula": "NaCaP3O9", "space_group": "P-1", "property": "relaxed structure and formation energy", "method": {"name": "r²SCAN", "program": "dft", "known_error": "On oxides and halides in our tests, it missed measured formation enthalpies by 0.07 eV per atom and volumes by 1% on average. Its competing phases and elements may have used one too. Put on one zero, their energies agreed within 0.13 meV per atom in nine of ten, but about one magnetic run in fifty ended in another state."}, "notes": ["A learned potential took the relaxation's first steps, and DFT finished it. No distortion of lower symmetry was looked for, except any that an order of spins or orbitals brings, so the crystal may be unstable against one.", "The hull is built from a list of measured and predicted phases of these elements, in the same method. Most of those were relaxed by a learned potential and then loosely by DFT, which in a few left the potential's cell as it was.", "A label such as P1 counts that element's sites, in the structure's order.", "The formation energy is relative to bcc Na, fcc Ca, black P (measured enthalpies usually start from red P or else from white P, which lies higher) and O₂ molecules.", "Our list of phases has no other structure of this formula, so none was compared.", "The gap in r²SCAN is typically 20 to 30% too narrow, by our tests."], "values": {"formation_energy_eV_per_atom": -2.617, "energy_above_hull_meV_per_atom": 0, "cohesive_energy_eV_per_atom": 5.39, "band_gap_eV": 6.37, "gap_is_direct": false, "least_direct_gap_eV": 6.43, "density_g_per_cm3": 2.86, "volume_Å3_per_atom": 12.45, "magnetic_order": "none", "dimensions_of_bonding": 3, "is_polar": false, "nearest_neighbours_Å": {"P–O": 1.48, "Na–O": 2.26, "Ca–O": 2.32}, "neighbours": {"Na": "6 O at 2.26 to 2.66 Å", "Ca": "8 O at 2.32 to 2.71 Å", "P1, P2 and P3": "4 O at 1.48 to 1.61 Å", "O1, O4 and O9": "2 P at 1.57 to 1.61 Å (125 to 142° apart)", "O2": "1 P at 1.50 Å, 2 Na at 2.34 and 2.66 Å and 1 Ca at 2.51 Å", "O3, O5 and O6": "1 P at 1.48 to 1.49 Å, 1 Na at 2.26 to 2.35 Å and 1 Ca at 2.39 to 2.44 Å", "O7": "1 P at 1.51 Å, 2 Ca at 2.52 and 2.55 Å and 1 Na at 2.55 Å", "O8": "1 P at 1.49 Å and 2 Ca at 2.32 and 2.71 Å"}, "shortest_distances_of_other_pairs_Å": {"Na–Na": 3.27, "Na–Ca": 3.35, "Ca–Ca": 4.0}, "lowest_mixture_of_other_formulas": [{"formula": "Na2CaP4O12", "space_group": "P4/nbm", "share_of_atoms": 0.679, "formation_energy_eV_per_atom": -2.567, "structure_is_from": "the Materials Project"}, {"formula": "CaP2O6", "space_group": "Cc", "share_of_atoms": 0.321, "formation_energy_eV_per_atom": -2.721}], "energy_above_that_mixture_meV_per_atom": -1}, "measured": ["Measured: density 2.865 g/cm³ (triclinic, crystalline polyphosphate fibre)."], "structure": {"cell": {"a": 6.734, "b": 6.943, "c": 7.633, "alpha": 83.57, "beta": 81.29, "gamma": 82.87}, "sites": [["Na", "2i", 0.0353, 0.1257, 0.1595], ["Ca", "2i", 0.4869, 0.7741, 0.863], ["P", "2i", 0.1157, 0.6147, 0.2198], ["P", "2i", 0.3106, 0.8351, 0.4477], ["P", "2i", 0.3329, 0.298, 0.7762], ["O", "2i", 0.1222, 0.3646, 0.7111], ["O", "2i", 0.1598, 0.7677, 0.0689], ["O", "2i", 0.1805, 0.4061, 0.1968], ["O", "2i", 0.191, 0.669, 0.3958], ["O", "2i", 0.2622, 0.8432, 0.6436], ["O", "2i", 0.2855, 0.0154, 0.3247], ["O", "2i", 0.328, 0.1167, 0.9043], ["O", "2i", 0.4191, 0.4573, 0.8448], ["O", "2i", 0.4569, 0.2563, 0.5859]], "relaxed_in": "r²SCAN", "before_relaxation": {"source": "a calculated one from the Materials Project", "space_group": "P-1", "cell": {"a": 6.811, "b": 7.042, "c": 7.741, "alpha": 83.53, "beta": 81.3, "gamma": 82.75}, "sites": [["Na", "2i", 0.0335, 0.1273, 0.1617], ["Ca", "2i", 0.4872, 0.7724, 0.8617], ["P", "2i", 0.1151, 0.6158, 0.2212], ["P", "2i", 0.3113, 0.8352, 0.4462], ["P", "2i", 0.3323, 0.2979, 0.7767], ["O", "2i", 0.1226, 0.3631, 0.7103], ["O", "2i", 0.1595, 0.7663, 0.0699], ["O", "2i", 0.1804, 0.4077, 0.2011], ["O", "2i", 0.1894, 0.6712, 0.3961], ["O", "2i", 0.2651, 0.8422, 0.6411], ["O", "2i", 0.2861, 0.0149, 0.3244], ["O", "2i", 0.328, 0.117, 0.9035], ["O", "2i", 0.4154, 0.4573, 0.8456], ["O", "2i", 0.4571, 0.2575, 0.5876]]}}, "notes_on_the_results": {"notes": ["Through its 6 O, Na shares a face with 1 Ca, edges with 1 Na and 2 Ca, and corners with 6 P. Through its 8 O, Ca shares a face with 1 Na, edges with 2 Na, 2 Ca and 1 P, and corners with 6 P. Through its 4 O, P1 shares corners with 3 Na, 2 Ca and 2 P (P–O–P 137 to 142°). Through its 4 O, P2 shares corners with 2 Na, 2 Ca and 2 P (P–O–P 125 to 137°). Through its 4 O, P3 shares an edge with 1 Ca, and corners with 1 Na, 2 Ca and 2 P (P–O–P 125 to 142°).", "The relaxed crystal is itself among the listed phases, one from the Materials Project, and the Materials Project or the COD lists a sample in its space group.", "No moments survive from a start with parallel spins.", "The band gap is indirect, from a point near k = (0.09, −0.1, 0.35) to Γ. The least direct gap lies at Γ. Here k is in the reciprocal axes of the conventional cell."]}, "run_times": {"relaxation_and_ground_state": ["The learned potential PET-MAD, first guess at the structure, which DFT may not use (28 atoms): 16 s on 4 vCPUs (AMD EPYC).", "r²SCAN single point, 2 runs (28 atoms): 12 s (36 k-points, spin-polarised) and 19 s (120 k-points) on 16 vCPUs (AMD EPYC).", "r²SCAN relaxation (28 atoms, 36 k-points, 7 steps): 17 s on 16 vCPUs (AMD EPYC).", "r²SCAN single point with band energies, 3 runs (28 atoms, 36 k-points): from 7 s (bands at 15 k-points) to 23 s (bands at 130 k-points) on 16 vCPUs (AMD EPYC), summing to 41 s.", "Together these used 25 vCPU-minutes."]}}